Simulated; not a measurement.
{"formula": "Rb2Al2O(PO4)2", "space_group": "P-1", "property": "Bader charges", "method": {"name": "r²SCAN, with Bader's analysis of the density", "program": "our DFT code", "known_error": "In our tests on over 100 crystals, our DFT code's and VASP's mean charges of an element differed by 0.01 e in the median, and by about 0.3 e at most, in perchlorates, where our DFT code's match a calculation with all the electrons."}, "notes": ["Sites are numbered by element in the order of the structure's list, and are given only where an element's atoms differ by 0.05 e or more.", "A Bader charge is not an oxidation state: in a salt it's usually smaller, and in an alloy it also counts how the atoms share the space.", "Our own script averages the atoms' charges, and gives any maximum of the density on a bond between two like atoms of a non-metal or metalloid to those atoms.", "The remaining notes are on the crystal's structure and ground state.", "The gap in r²SCAN is typically 20 to 30% too narrow, by our tests."], "values": {"mean_charges_e": {"Rb": 0.9, "Al": 2.58, "P": 3.89, "O": -1.64}, "charges_of_unlike_sites_e": {"O1": -1.69, "O2": -1.65, "O3": -1.65, "O4": -1.57, "O5": -1.65}, "mean_basin_volumes_Å3": {"Rb": 27.7, "Al": 3.5, "P": 2.8, "O": 18.2}}, "structure": {"cell": {"a": 4.858, "b": 7.076, "c": 7.688, "alpha": 97.11, "beta": 107.3, "gamma": 108.62}, "sites": [["Rb", "2i", 0.2138, 0.8061, 0.6511], ["Al", "2i", 0.1642, 0.2383, 0.9721], ["P", "2i", 0.3832, 0.6564, 0.2369], ["O", "1a", 0, 0, 0], ["O", "2i", 0.0701, 0.6866, 0.2063], ["O", "2i", 0.3027, 0.4208, 0.1882], ["O", "2i", 0.3947, 0.2393, 0.5675], ["O", "2i", 0.5058, 0.7464, 0.087]], "relaxed_in": "r²SCAN", "starting_structure": "a calculated one from the Open Quantum Materials Database"}, "ground_state": {"method": "r²SCAN", "program": "our DFT code", "energy_above_hull_meV_per_atom": 11, "magnetic_order": "none"}, "run_times": {"this_property": ["Our DFT code, r²SCAN single point with Bader charges (15 atoms, 192 k-points): 10 s on 16 vCPUs (Intel Xeon)."]}}